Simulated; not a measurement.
{"formula": "Fe5Ni3", "space_group": "Fmmm", "property": "orbital make-up of the electronic states", "method": {"name": "r²SCAN, with Löwdin's projections of the states", "program": "our DFT code", "known_error": "In our tests on 61 crystals, our DFT code and VASP agreed within 0.05 eV on a centre and 1 point on a share nine times in ten, but another choice of orbitals often changes a share by 10 to 60% of itself, and typically moves a centre by 0.1 eV, or by 0.3 for an early metal's d and 0.7 for a metal's p."}, "notes": ["Our DFT code projects the states on free atoms' orbitals, made orthogonal by Löwdin's method, and our own script averages over energy, so counts and shares are approximate.", "A shell's centre is the mean energy of the middle 80% of its filled states, over all its element's atoms, and its marks are the means around their 10% and 90% points. Its count includes its share of the bonds, so a formally empty shell has one too.", "Energies are from the Fermi level, and states are counted down to −12 eV. A shell may have gaps between its marks, so its centre is a mean and needn't be a level. Weight in a distant band can pull a mark far out, and the centre too.", "Densities of states are of both spins, and are converged to about 5%, except beside narrow peaks and in dips. Those at the Fermi level are averaged over about 0.1 eV, so beside a steep edge they take in its tail.", "The rest of the states lies in shells that aren't named, such as most elements' outer s, or in no orbital, as between the atoms. Most metals' empty p shells aren't projected on, so their neighbours' counts and shares take in part of that weight.", "The remaining notes are on the crystal's structure and ground state.", "r²SCAN puts the magnetic metals Cr, Fe and Co too low in energy beside many of their compounds, so one that has been made can seem unstable, most of all where that element is among its competing phases.", "r²SCAN can give a metal moments that are too large, or that the real one lacks, and can choose the wrong order."], "caution": "The crystal's structure or ground state is in some doubt; see the notes after the results.", "values": {"filled_shells": {"Fe 3d": {"electrons_per_atom": 6.7, "centre_eV": -2.88, "lower_mark_eV": -4.9, "upper_mark_eV": -0.9}, "Ni 3d": {"electrons_per_atom": 8.8, "centre_eV": -2.31, "lower_mark_eV": -4.2, "upper_mark_eV": -0.9}}, "states_at_the_fermi_level_per_eV_per_atom": 0.64, "mean_states_per_eV_per_atom_in_ranges_from_the_fermi_level": {"−1.5 to 0 eV": 1.33, "−0.3 to 0 eV": 0.76, "0 to 0.3 eV": 0.62, "0 to 1.5 eV": 0.71}, "shares_at_the_fermi_level_percent": {"Fe 3d": 57, "Ni 3d": 28, "the rest": 15}, "states_at_the_fermi_level_per_eV_per_atom_of_its_element": {"Fe 3d": 0.58, "Ni 3d": 0.47}}, "structure": {"cell": {"a": 4.97, "b": 7.279, "c": 10.084}, "sites": [["Fe", "4a", 0, 0, 0], ["Fe", "16j", 0.25, 0.25, 0.1262], ["Ni", "4b", 0, 0, 0.5], ["Ni", "8i", 0, 0, 0.2527]], "relaxed_in": "r²SCAN", "starting_structure": "a calculated one from the Alexandria database"}, "ground_state": {"method": "r²SCAN", "program": "our DFT code", "energy_above_hull_meV_per_atom": 54, "magnetic_order": "ferromagnetic"}, "notes_on_the_results": {"notes": ["Within 1.5 eV of the Fermi level the density of states, per eV and atom and averaged over about 0.1 eV, is highest (2.75) at −1.35 eV. Within 1.5 eV of the Fermi level it is lowest (0.58) at +0.25 eV.", "The remaining notes are on the crystal's structure and ground state.", "Another structure of this formula, one from Alexandria in space group Cmmm, lies 8 meV per atom below the crystal."]}, "run_times": {"this_property": ["Our DFT code, r²SCAN single point with density of states (8 atoms, 9×9×9 k-mesh, 17×17×17 k-mesh for the density of states, spin-polarised): 73 s on 16 vCPUs (AMD EPYC)."]}}